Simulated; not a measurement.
{"formula": "Ba2NiTeO6", "space_group": "Fm-3m", "property": "Bader charges", "method": {"name": "r²SCAN+U (U = 2.4 eV on Ni), with Bader's analysis of the density", "program": "our DFT code", "known_error": "In our tests on over 100 crystals, our DFT code's and VASP's mean charges of an element differed by 0.01 e in the median, and by about 0.3 e at most, in perchlorates, where our DFT code's match a calculation with all the electrons."}, "notes": ["A Bader charge is not an oxidation state: in a salt it's usually smaller, and in an alloy it also counts how the atoms share the space.", "Our own script averages the atoms' charges, and gives any maximum of the density on a bond between two like atoms of a non-metal or metalloid to those atoms.", "The values leave out spin–orbit coupling.", "The remaining notes are on the crystal's structure and ground state.", "In our tests on oxides of divalent Mn or Ni, the gap in r²SCAN with a U was mostly too narrow, by up to 1.8 eV.", "r²SCAN+U can choose the wrong magnetic order, or give one to a crystal that really has none."], "structure": {"cell": {"a": 8.119}, "sites": [["Ba", "8c", 0.25, 0.25, 0.25], ["Ni", "4a", 0, 0, 0], ["Te", "4b", 0.5, 0.5, 0.5], ["O", "24e", 0.2611, 0, 0]], "relaxed_in": "r²SCAN+U (U = 2.4 eV on Ni)", "starting_structure": "a calculated one from the Alexandria database"}, "values": {"mean_charges_e": {"Ba": 1.6, "Ni": 1.41, "Te": 3.38, "O": -1.33}, "mean_basin_volumes_Å3": {"Ba": 20.9, "Ni": 9.0, "Te": 8.3, "O": 12.4}}, "ground_state": {"method": "r²SCAN+U", "program": "our DFT code", "energy_above_hull_meV_per_atom": 6, "magnetic_order": "antiferromagnetic"}, "notes_on_the_results": {"notes": ["The remaining notes are on the crystal's structure and ground state.", "The crystal lies 6 meV per atom above another structure of this formula, a measured one (COD 1537536) in space group R-3m."]}, "run_times": {"this_property": ["Our DFT code, r²SCAN+U single point with Bader charges (20 atoms, 150 k-points, spin-polarised): 22 s on 16 vCPUs (AMD EPYC)."]}}